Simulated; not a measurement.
{"formula": "Ca2Ni3P4", "space_group": "P-4m2", "property": "orbital make-up of the electronic states", "method": {"name": "r²SCAN, with Löwdin's projections of the states", "program": "our DFT code", "known_error": "In our tests on 61 crystals, our DFT code and VASP agreed within 0.05 eV on a centre and 1 point on a share nine times in ten, but another choice of orbitals often changes a share by 10 to 60% of itself, and typically moves a centre by 0.1 eV, or by 0.3 for an early metal's d and 0.7 for a metal's p."}, "notes": ["Our DFT code projects the states on free atoms' orbitals, made orthogonal by Löwdin's method, and our own script averages over energy, so counts and shares are approximate.", "A shell's centre is the mean energy of the middle 80% of its filled states, over all its element's atoms, and its marks are the means around their 10% and 90% points. Its count includes its share of the bonds, so a formally empty shell has one too.", "Energies are from the Fermi level, and states are counted down to −12 eV, or −17 for P 3p. A shell may have gaps between its marks, so its centre is a mean and needn't be a level. Weight in a distant band can pull a mark far out, and the centre too.", "Densities of states are of both spins, and are converged to about 5%, except beside narrow peaks and in dips. Those at the Fermi level are averaged over about 0.1 eV, so beside a steep edge they take in its tail.", "The rest of the states lies in shells that aren't named, such as most elements' outer s, or in no orbital, as between the atoms. Most metals' empty p shells aren't projected on, so their neighbours' counts and shares take in part of that weight.", "The empty d shell of Ca is projected on for the shares, and not for the counts.", "The d shell of Ca is wide enough to take in part of the neighbours' states, so its weight at the Fermi level can be too high."], "values": {"filled_shells": {"Ni 3d": {"electrons_per_atom": 8.9, "centre_eV": -2.27, "lower_mark_eV": -4.2, "upper_mark_eV": -0.8}, "P 3p": {"electrons_per_atom": 4.0, "centre_eV": -4.15, "lower_mark_eV": -7.1, "upper_mark_eV": -1.0}}, "states_at_the_fermi_level_per_eV_per_atom": 0.45, "mean_states_per_eV_per_atom_in_ranges_from_the_fermi_level": {"−1.5 to 0 eV": 0.71, "−0.3 to 0 eV": 0.53, "0 to 0.3 eV": 0.39, "0 to 1.5 eV": 0.26}, "shares_at_the_fermi_level_percent": {"Ni 3d": 47, "P 3p": 33, "Ca 3d": 10, "the rest": 9}, "states_at_the_fermi_level_per_eV_per_atom_of_its_element": {"Ca 3d": 0.21, "Ni 3d": 0.63, "P 3p": 0.33}}, "structure": {"cell": {"a": 3.88, "c": 9.15}, "sites": [["Ca", "2g", 0, 0.5, 0.2634], ["Ni", "1a", 0, 0, 0], ["Ni", "1b", 0.5, 0.5, 0], ["Ni", "1c", 0.5, 0.5, 0.5], ["P", "2g", 0, 0.5, 0.623], ["P", "2g", 0, 0.5, 0.8706]], "relaxed_in": "r²SCAN", "starting_structure": "a calculated one, made by putting other elements into a structure from the Materials Project or the Crystallography Open Database and relaxing it with the learned potential PET-OMat"}, "ground_state": {"method": "r²SCAN", "program": "our DFT code", "energy_above_hull_meV_per_atom": 22, "magnetic_order": "none"}, "notes_on_the_results": {"notes": ["Within 1.5 eV of the Fermi level the density of states, per eV and atom and averaged over about 0.1 eV, is highest (1.16) at the lower end of that range. Within 1.5 eV of the Fermi level it is lowest (0.16) at +1.10 eV."]}, "run_times": {"this_property": ["Our DFT code, r²SCAN single point with density of states, 2 runs (9 atoms, 324 k-points, 2,023-point k-mesh for the density of states): 22 to 23 s each on 16 vCPUs (AMD EPYC).", "Of these, the runs added for the analysis of the shells (methods run: r²SCAN) used 5.9 vCPU-minutes.", "Of these, the runs added for the analysis of the Fermi level (methods run: r²SCAN) used 6.1 vCPU-minutes.", "A calculation may also rest on runs that weren't added for it."]}}